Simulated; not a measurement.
{"formula": "Cs3SbO3", "space_group": "P2_13", "property": "effective masses", "method": {"name": "r²SCAN+rVV10 without spin–orbit coupling or phonons, as the bare bands' conductivity masses, averaged over each edge's carriers at 300 K", "program": "The DFT code and BoltzTraP2 26.3.1", "known_error": "We have no test on bands as narrow as its holes', whose masses depend strongly on the functional, and whose real carriers often hop as small polarons, while in our tests the electrons' masses of 12 semiconductors were 8% off HSE06's."}, "notes": ["The distance to the next band is the least at one k-point, among the states within 0.1 eV of the edge.", "The remaining notes are on the crystal's structure and ground state.", "The gap in r²SCAN+rVV10 is typically 20 to 30% too narrow, by our tests."], "caution": "The crystal's structure or ground state is in some doubt; see the notes after the results.", "values": {"electron_mass_mₑ": 2.3, "electron_density_of_states_mass_mₑ": 10, "effective_density_of_conduction_states_at_300_K_per_cm3": 8.3e+20, "conduction_bottom_at": "M", "distance_to_the_next_conduction_band_eV": 0.0, "hole_mass_mₑ": 4.1, "hole_density_of_states_mass_mₑ": 7.6, "effective_density_of_valence_states_at_300_K_per_cm3": 5.3e+20, "valence_top_at": "R", "distance_to_the_next_valence_band_eV": 0.0}, "structure": {"cell": {"a": 9.078}, "sites": [["Cs", "4a", 0.02, 0.02, 0.02], ["Cs", "4a", 0.2736, 0.2736, 0.2736], ["Cs", "4a", 0.7779, 0.7779, 0.7779], ["Sb", "4a", 0.5046, 0.5046, 0.5046], ["O", "12b", 0.0057, 0.2062, 0.4595]], "relaxed_in": "r²SCAN+rVV10", "starting_structure": "a measured one from the Crystallography Open Database"}, "ground_state": {"method": "r²SCAN+rVV10", "program": "dft", "energy_above_hull_meV_per_atom": 0, "magnetic_order": "none"}, "notes_on_the_results": {"notes": ["Two bands meet at the conduction bottom.", "Four bands meet at the valence top.", "The remaining notes are on the crystal's structure and ground state.", "Learned potentials relaxed some other structures of this formula and put them higher, and DFT didn't calculate them, so one may still be lower."]}, "run_times": {"this_property": ["r²SCAN+rVV10 single point with band energies, 6 runs (28 atoms, 3×3×3 k-mesh): from 13 s (bands at 11 k-points) to 3.0 min (bands at 320 k-points) on 16 vCPUs (AMD EPYC), summing to 9.2 min.", "r²SCAN+rVV10 single point with band energies (28 atoms, 3×3×3 k-mesh, bands at 1 k-point): 30 s on 4 vCPUs (AMD EPYC).", "BoltzTraP2, band interpolation and Boltzmann transport (28 atoms, 12 bands, 337 irreducible k-points): 10 s on 4 vCPUs (AMD EPYC).", "Together these used 2.5 vCPU-hours."]}}